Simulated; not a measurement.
{"formula": "InTiVF6", "space_group": "C2/c", "property": "magnetic ground state among collinear orders", "method": {"name": "r²SCAN+U (U = 1.4 eV on Ti and 1 eV on V)", "program": "dft", "known_error": "On oxides and halides with a U in our tests, it told rightly whether a magnet has a net moment or is an antiferromagnet in 158 of 184, missed measured ordered moments by 0.3 μB on average, and gave an order to 10 of 11 that really have none. Its competing phases and elements may have used any of our builds. Put on one zero, their energies agreed within 0.13 meV per atom in nine of ten, but about one magnetic run in fifty ended in another state."}, "notes": ["The moments are spins alone, and a site's is that within a sphere whose radius is about 0.4 of its atom's shortest bond.", "The crystal's structure is within 0.1 Å of space group P-31c.", "In our tests on five chlorides and bromides, the gap in r²SCAN with a U was up to 1.5 eV too narrow. We have tested no fluoride, whose gap may be several eV too narrow.", "With a U, an order of the d orbitals can distort a crystal far more than it really does."], "caution": "Some of these results are doubtful; see the notes after them.", "values": {"magnetic_order": "antiferromagnetic", "kind_of_order_is_decided_in_this_method": true, "net_moment_μB_per_formula_unit": 0.0, "site_moments_μB": {"Ti": [0.74, -0.74], "V": [2.28, -2.28]}, "list_of_orders": [{"order": "the ground state's order (spins opposed in none of the Ti–V pairs at 3.17 Å, all at 3.19 Å and all at 5.82 Å)", "energy_meV_per_magnetic_atom": -1.6}, {"order": "spins opposed in none of the Ti–V pairs at 3.17 Å, all at 3.19 Å and half at 5.82 Å", "energy_meV_per_magnetic_atom": -1.6}, {"order": "spins opposed in none of the Ti–V pairs at 3.17 Å, all at 3.19 Å and none at 5.82 Å", "energy_meV_per_magnetic_atom": -1.6}, {"order": "spins opposed in half of the Ti–V pairs at 3.17 Å, all at 3.19 Å and none at 5.82 Å", "energy_meV_per_magnetic_atom": -0.7}, {"order": "parallel spins", "energy_meV_per_magnetic_atom": 0}, {"order": "spins opposed in all of the Ti–V pairs at 3.17 Å, all at 3.19 Å and none at 5.82 Å", "energy_meV_per_magnetic_atom": 0.3}, {"order": "Ti opposed to V (spins opposed in all of the Ti–V pairs at 3.17 Å, all at 3.19 Å and all at 5.82 Å)", "energy_meV_per_magnetic_atom": 0.3}]}, "structure": {"cell": {"a": 5.479, "b": 9.568, "c": 11.656, "beta": 90.37}, "sites": [["In", "4a", 0, 0, 0], ["Ti", "4e", 0, 0.3359, 0.25], ["V", "4e", 0, 0.6692, 0.25], ["F", "8f", 0.1275, 0.4949, 0.1596], ["F", "8f", 0.1704, 0.191, 0.1597], ["F", "8f", 0.1913, 0.1818, 0.6567]], "relaxed_in": "r²SCAN+U (U = 1.4 eV on Ti and 1 eV on V)", "starting_structure": "a calculated one from the Alexandria database"}, "ground_state": {"method": "r²SCAN+U", "program": "dft", "energy_above_hull_meV_per_atom": 75}, "notes_on_the_results": {"notes": ["By their coarse meshes of k-points, the list's energies can be several meV off.", "The crystal's relaxation began in space group P-31c with 18 atoms in the primitive cell, and didn't keep that symmetry.", "Spins are parallel out to 3.17 Å, and opposed in all of the Ti–V pairs at 3.19 Å. The spins form (011) layers 1.2 to 2.5 Å apart, two up and two down.", "This is the lowest state found from 21 collinear starts. The list's distances and energies, per Ti or V atom, are from rougher runs with fewer k-points, on the structure relaxed from parallel spins. With the two compared states relaxed and with the full k-points, this state lies 1.7 meV per Ti or V atom below parallel spins. The list leaves out further states, from −0.7 up.", "The electrons with a U may settle in several states, and this is the lowest that a search found in this cell. The orbitals with a U have less symmetry than the starting structure, and the atoms were free to follow."]}}